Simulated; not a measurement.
{"formula": "Ti2Zn3Ga3", "space_group": "Pmmm", "property": "plasma frequency and Fermi velocity", "method": {"name": "r²SCAN", "program": "The DFT code and BoltzTraP2 26.3.1", "known_error": "In our tests on 28 metals, its plasma frequencies missed the measured ones by 13% in the median and were mostly too high, most of all in the magnets Fe and FeSn, at 1.7 and 2.6 times the measured."}, "notes": ["BoltzTraP2 interpolated the bands from 5313 irreducible k-points. The sums over the Fermi surface are at 300 K, without spin–orbit coupling. The plasma frequency is Drude's, unscreened. All electrons are taken to have one mean free path λ, which isn't calculated. Correlations that make electrons heavier are left out."], "values": {"plasma_frequency_eV": 4.78, "rms_fermi_velocity_1e5_m_per_s": 6.63, "resistivity_times_mean_free_path_1e-16_ohm_m2": 15.5, "lowest_plasma_frequency_eV": 4.36, "highest_plasma_frequency_eV": 4.98, "resistivity_times_mean_free_path_along_best_axis_1e-16_ohm_m2": 13.7, "resistivity_times_mean_free_path_along_worst_axis_1e-16_ohm_m2": 19.2}, "structure": {"cell": {"a": 3.844, "b": 3.89, "c": 7.884}, "sites": [["Ti", "2q", 0, 0, 0.2551], ["Zn", "1b", 0.5, 0, 0], ["Zn", "1e", 0, 0.5, 0], ["Zn", "1g", 0, 0.5, 0.5], ["Ga", "1d", 0.5, 0, 0.5], ["Ga", "2t", 0.5, 0.5, 0.2427]], "relaxed_in": "r²SCAN", "starting_structure": "a calculated one from the Alexandria database"}, "ground_state": {"method": "r²SCAN", "program": "dft", "energy_above_hull_meV_per_atom": 0, "magnetic_order": "none"}, "notes_on_the_results": {"notes": ["The plasma frequency is 4.98 eV along a, 4.97 along b and 4.36 along c, with a root mean square of 4.78. On their own k-mesh, these sums have 0.29 states per eV and atom at the Fermi level.", "The resistivity times λ is 13.7 × 10⁻¹⁶ Ω m² along b, 14.5 along a and 19.2 along c, with a harmonic mean of 15.5."]}, "run_times": {"this_property": ["r²SCAN single point with band energies (8 atoms, 392 k-points, bands at 117 k-points): 14 s on 4 vCPUs (AMD EPYC).", "r²SCAN single point with band energies, 9 runs (8 atoms, 392 k-points): from 7 s (bands at 320 k-points) to 30 s (bands at 2,657 k-points) on 16 vCPUs (AMD EPYC), summing to 2.3 min.", "BoltzTraP2, band interpolation and Boltzmann transport, 4 runs (8 atoms, 5 bands): from 9 s (117 irreducible k-points) to 29 s (1,956 irreducible k-points) on 4 vCPUs (AMD EPYC), summing to 59 s.", "BoltzTraP2, band interpolation and Boltzmann transport (8 atoms, 5 bands, 5,313 irreducible k-points): 2.0 min on 32 vCPUs (AMD EPYC).", "Together these used 1.8 vCPU-hours."]}}